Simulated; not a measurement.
{"formula": "RbLa2AgTe4", "space_group": "Cmcm", "property": "orbital make-up of the electronic states", "method": {"name": "r²SCAN+rVV10, with Löwdin's projections of the states", "program": "our DFT code", "known_error": "In our tests on 61 crystals, our DFT code and VASP agreed within 0.05 eV on a centre and 1 point on a share nine times in ten, but another choice of orbitals often changes a share by 10 to 60% of itself, and typically moves a centre by 0.1 eV, or by 0.3 for an early metal's d and 0.7 for a metal's p."}, "notes": ["Our DFT code projects the states on free atoms' orbitals, made orthogonal by Löwdin's method, and our own script averages over energy, so counts and shares are approximate.", "A shell's centre is the mean energy of the middle 80% of its filled states, over all its element's atoms, and its marks are the means around their 10% and 90% points. Its count includes its share of the bonds, so a formally empty shell has one too.", "Energies are from the valence-band top, and states are counted down to −12 eV, or −17 for Rb 4p, La 5d, Te 5s and Te 5p. A shell may have gaps between its marks, so its centre is a mean and needn't be a level. Weight in a distant band can pull a mark far out, and the centre too.", "The shares of the highest filled and the lowest empty state are means over any states that are degenerate with them. Those within 0.3 eV can differ, since a flatter band nearby can outweigh that state.", "The rest of the states lies in shells that aren't named, such as most elements' outer s, or in no orbital, as between the atoms. Most metals' empty p shells aren't projected on, so their neighbours' counts and shares take in part of that weight.", "The d shell of La is wide enough to take in part of the neighbours' states, so its weight in the filled states can be too high.", "The f shell of La is empty in the free atom, so its count is mixed in from other states, and its weight in the filled states depends much on the projection.", "r²SCAN puts the empty f levels of La too low, so their share of the lowest empty states can be too high.", "These states are calculated without spin–orbit coupling, which would split Rb 4p and Te 5p.", "The remaining notes are on the crystal's structure and ground state.", "r²SCAN+rVV10 puts Cu's and Ag's filled d levels too high, so such a compound's gap is typically 0.6 to 1.1 eV too narrow, and can close.", "With spin–orbit coupling a gap in r²SCAN+rVV10 is usually too narrow, so it needn't be nearer the real one than the gap without."], "structure": {"cell": {"a": 4.633, "b": 15.546, "c": 16.024}, "sites": [["Rb", "4c", 0, 0.1172, 0.25], ["Ag", "4c", 0, 0.8435, 0.25], ["La", "8f", 0, 0.3666, 0.0659], ["Te", "4a", 0, 0, 0], ["Te", "4c", 0, 0.4442, 0.25], ["Te", "8f", 0, 0.2678, 0.6113]], "relaxed_in": "r²SCAN+rVV10", "starting_structure": "a calculated one from the Alexandria database"}, "values": {"filled_shells": {"Rb 4p": {"electrons_per_atom": 6.0, "centre_eV": -10.85, "lower_mark_eV": -11.1, "upper_mark_eV": -10.2}, "Ag 4d": {"electrons_per_atom": 9.9, "centre_eV": -3.88, "lower_mark_eV": -4.2, "upper_mark_eV": -2.1}, "La 5d": {"electrons_per_atom": 1.9, "centre_eV": null, "lower_mark_eV": null, "upper_mark_eV": -0.9}, "La 4f": {"electrons_per_atom": 0.2, "centre_eV": -1.01, "lower_mark_eV": -3.4, "upper_mark_eV": -0.3}, "Te 5s": {"electrons_per_atom": 1.7, "centre_eV": -10.18, "lower_mark_eV": -10.8, "upper_mark_eV": -9.4}, "Te 5p": {"electrons_per_atom": 4.7, "centre_eV": -1.69, "lower_mark_eV": -3.5, "upper_mark_eV": -0.6}}, "shares_within_0.3_eV_of_the_valence_band_top_percent": {"Te 5p": 77, "Ag 4d": 10, "La 4f": 6, "La 5d": 4, "the rest": 2}, "shares_within_0.3_eV_of_the_conduction_band_bottom_percent": {"La 5d": 76, "La 4f": 9, "Te 5p": 8, "the rest": 7}, "shares_of_the_highest_filled_state_percent": {"Te 5p": 76, "Ag 4d": 12, "La 4f": 7, "La 5d": 3, "the rest": 2}, "shares_of_the_lowest_empty_state_percent": {"La 5d": 79, "Te 5p": 8, "La 4f": 4, "Ag 4d": 1, "the rest": 7}}, "ground_state": {"method": "r²SCAN+rVV10", "program": "our DFT code", "energy_above_hull_meV_per_atom": 4, "magnetic_order": "none"}, "notes_on_the_results": {"notes": ["Part of La 5d lies far down, among the s bands, which pull its lower mark down to −8.6 eV, and can pull its centre too, which comes out at −2.44 eV, so neither is given as a value.", "The highest energy at which Rb 4p holds most of the states is −10.70 eV, with no empty range between that and the next filled states."]}, "run_times": {"this_property": ["Our DFT code, r²SCAN+rVV10 single point with density of states (16 atoms, 108 k-points, 676-point k-mesh for the density of states): 2.4 min on 16 vCPUs (Intel Xeon)."]}}